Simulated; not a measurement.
{"formula": "Ba3CeCrS6", "space_group": "R-3c", "property": "a calculation that gave no result", "of": {"calculation": "magnetocrystalline anisotropy", "settings": {"functional": "r2SCAN", "self-consistent": false}}, "method": {"name": "magnetocrystalline anisotropy, for the crystal as relaxed in r²SCAN+rVV10", "program": "dft"}, "notes": ["The remaining notes are on the crystal's structure and ground state.", "r²SCAN leaves the 4f electron of trivalent Ce at the Fermi level, which can make an insulator a metal. A partly filled 4f shell has several states in r²SCAN, and a calculation can end in one that is up to 0.1 eV per atom above the lowest.", "Beside the open 4f shell of trivalent Ce, Eu or Yb, the gap in r²SCAN+rVV10 usually opens at the 4f levels, and was 4 to 8 times too narrow in our tests on five oxides.", "r²SCAN+rVV10 can choose the wrong magnetic order, or give one to a crystal that really has none."], "caution": "The crystal's structure or ground state is in some doubt; see the notes after the results.", "structure": {"cell": {"a": 11.965, "c": 13.836}, "sites": [["Ba", "18e", 0.3737, 0, 0.25], ["Ce", "6a", 0, 0, 0.25], ["Cr", "6b", 0, 0, 0], ["S", "36f", 0.0233, 0.1773, 0.3933]], "relaxed_in": "r²SCAN+rVV10", "starting_structure": "a guess, made by putting other elements into another crystal's structure, and relaxing or resizing it with learned potentials"}, "ground_state": {"method": "r²SCAN+rVV10", "program": "dft", "energy_above_hull_meV_per_atom": 0, "magnetic_order": "ferrimagnetic", "kind_of_order_is_decided_in_this_method": false}, "notes_on_the_results": {"notes": ["The anisotropy is not settled, since the spins' response to spin–orbit coupling comes out unstable. An unstable response may be the method's fault, or the calculated collinear order may be no minimum.", "The remaining notes are on the crystal's structure and ground state.", "The magnetic order is undecided, since the lowest states are too close to rank with confidence.", "The gap depends on the order: in r²SCAN+rVV10 and on the same k-points, another state, with opposed spins and no net moment, has a gap that is 0.08 eV wider."]}, "run_times": {"this_calculation": ["r²SCAN single point with force-theorem magnetic anisotropy, stopped by an error, 3 runs (22 atoms, 32 k-points, spin-polarised): 89 s to 3.0 min each on 16 vCPUs, summing to 7.0 min."]}}